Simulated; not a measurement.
{"formula": "Ca3Pd3Cu", "space_group": "Cmcm", "property": "relaxed structure and formation energy", "method": {"name": "r²SCAN", "program": "dft", "known_error": "On alloys and other crystals with few anions or none in our tests, it missed measured formation enthalpies by 0.05 eV per atom and volumes by 1.5% on average. Its competing phases and elements may have used any of our builds. Put on one zero, their energies agreed within 0.13 meV per atom in nine of ten, but about one magnetic run in fifty ended in another state."}, "notes": ["A learned potential took the relaxation's first steps, and DFT finished it. No distortion of lower symmetry was looked for, except any that an order of spins or orbitals brings, so the crystal may be unstable against one.", "The hull is built from a list of measured and predicted phases of these elements, in the same method. Most of those were relaxed by a learned potential and then loosely by DFT, which in a few left the potential's cell as it was.", "In our tests the cohesive energies of 22 transition metals missed by 0.4 eV per atom on average, and a compound carries its elements' errors in proportion.", "The states at the Fermi level are averaged over about 0.1 eV.", "A label such as Ca1 counts that element's sites, in the structure's order.", "The formation energy is relative to fcc Ca, fcc Pd (ferromagnetic in r²SCAN, unlike the real metal; the moments lower that metal by about 10 meV per Pd atom) and fcc Cu.", "Our list of phases has no other structure of this formula, so none was compared."], "values": {"formation_energy_eV_per_atom": -0.59, "energy_above_hull_meV_per_atom": 11, "cohesive_energy_eV_per_atom": 3.8, "band_gap_eV": 0.0, "states_at_fermi_level_per_eV_per_atom": 0.4, "unenhanced_sommerfeld_coefficient_mJ_per_K2_per_mol_of_atoms": 0.93, "density_g_per_cm3": 5.55, "volume_Å3_per_atom": 21.49, "magnetic_order": "none", "dimensions_of_bonding": 3, "is_polar": false, "nearest_neighbours_Å": {"Pd–Cu": 2.54, "Pd–Pd": 2.71, "Ca–Pd": 2.94}, "neighbours": {"Ca1": "7 Pd (1 at 3.01, 2 at 3.02 and 4 at 3.16 Å), 2 Cu at 3.47 Å and 6 Ca (2 at 3.56 and 4 at 3.71 Å)", "Ca2": "6 Pd at 2.94 to 3.06 Å, 3 Cu (2 at 3.32 and 1 at 3.33 Å) and 5 Ca (1 at 3.56, 2 at 3.61 and 2 at 3.71 Å)", "Pd1": "2 Pd at 2.71 Å (114° apart) and 7 Ca (1 at 3.01 and 6 at 3.02 Å)", "Pd2": "2 Cu at 2.54 Å, 2 Pd at 2.71 and 2.88 Å and 6 Ca at 2.94 to 3.16 Å", "Cu": "4 Pd at 2.54 Å and 8 Ca (4 at 3.32, 2 at 3.33 and 2 at 3.47 Å) [distorted icosahedron]"}, "lowest_mixture_of_other_formulas": [{"formula": "Ca2Pd2Cu", "space_group": "Immm", "share_of_atoms": 0.714, "formation_energy_eV_per_atom": -0.573, "structure_is_by_analogy": true}, {"formula": "CaPd", "space_group": "Cmcm", "share_of_atoms": 0.286, "formation_energy_eV_per_atom": -0.67, "structure_is_by_analogy": true}], "energy_above_that_mixture_meV_per_atom": 11}, "structure": {"cell": {"a": 4.185, "b": 10.375, "c": 13.857}, "sites": [["Ca", "4c", 0, 0.0109, 0.25], ["Ca", "8f", 0, 0.2912, 0.1016], ["Pd", "4c", 0, 0.7206, 0.25], ["Pd", "8f", 0, 0.4226, 0.5861], ["Cu", "4a", 0, 0, 0]], "relaxed_in": "r²SCAN", "before_relaxation": {"source": "a calculated one from the Alexandria database", "space_group": "Cmcm", "cell": {"a": 4.203, "b": 10.484, "c": 14.052}, "sites": [["Ca", "4c", 0, 0.0139, 0.25], ["Ca", "8f", 0, 0.2938, 0.1016], ["Pd", "4c", 0, 0.7245, 0.25], ["Pd", "8f", 0, 0.4205, 0.5872], ["Cu", "4a", 0, 0, 0]]}}, "notes_on_the_results": {"notes": ["The relaxed crystal is itself among the listed phases, one from Alexandria.", "No lower state came from starting with parallel spins."]}, "run_times": {"relaxation_and_ground_state": ["The learned potential PET-MAD, first guess at the structure, which DFT may not use (14 atoms): 17 s on 4 vCPUs (Intel Xeon).", "r²SCAN single point, 5 runs (14 atoms): from 11 s (120 k-points, light settings) to 45 s (120 k-points, spin-polarised, light settings) on 4 vCPUs, summing to 2.2 min.", "r²SCAN relaxation (14 atoms, 180 k-points, 4 steps): 40 s on 4 vCPUs (Intel Xeon 6975P-C).", "r²SCAN relaxation (14 atoms, 288 k-points, 4 steps): 26 s on 16 vCPUs (AMD EPYC).", "r²SCAN single point with band energies (14 atoms, 160 k-points, bands at 147 k-points): 45 s on 4 vCPUs (AMD EPYC 9R45).", "Together these used 22 vCPU-minutes."]}}